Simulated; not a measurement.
{"material": "amorphous SiO₂/largely crystalline HfO₂ with an oxide layer of Sr", "family": "dipole layers between amorphous silica and largely crystalline hafnia", "design": {"dopant": "Sr", "codopant": null, "share": 50}, "added_cations_1e14_per_cm2": {"Sr": 7.26}, "method": "Learned potentials made this structure. NEP89 quenched the two films, and PET-MAD relaxed them, and then, with every mass set to 25 u, melted the middle of the stack at 5000 K, held it at 3200 K for 4.5 ps, cooled it to 1400 K in 9 ps and then to 100 K, and relaxed it. r²SCAN at 500 eV (PAW, Γ point, dipole correction) then relaxed it for up to 12 steps, towards 0.12 eV/Å. Atoms tagged 0 stayed where the potentials put them, and those tagged 2 moved as one body. The undoped stacks' and crystalline oxides' values were calculated beforehand in the DFT code, with the same PAW files. A threshold shift is the vacuum step of a blank, which is the same stack with a layer of HfO₂, less this stack's.", "check_against_measurements": "This method missed its check: for six elements, differences between mean shifts were 0.32 V off, where 0.25 was allowed and predicting no change gives 0.44. That supports a large change's direction, and not its size. The other quantities are unchecked. Measured with Sr alone, in other stacks: the most negative of five caps of unknown dose (Kirsch et al., Applied Physics Letters, 2008), whose shifts were 0.25 to 0.6 V in size (Sivasubramani et al., VLSI Symposium 2007).", "limits": "There is no silicon channel, gate metal or fixed charge, and the layer was put at the interface by hand. The potentials have no explicit long-range electrostatics. PET-MAD's energies favour large dipoles more than r²SCAN's do, so it probably exaggerates differences between layers. The slab's free faces can set its gap. The melt's height is fixed by an assumed volume for each oxide, which the added thickness mostly repeats.", "note": "This is one small glass. Its step scatters from glass to glass by 0.6 to 1.2 V, depending on the layer, so only the mean of many is a prediction. A state's shares are as the DFT code divides it among the atoms, and another division would give other shares.", "zero_of_the_shifts": "The blank only adds HfO₂ to HfO₂, which should shift nothing, yet its vacuum step lies 0.26 ± 0.05 V from that of the stack with no layer, for an unknown cause. So the zero of these shifts is unsure by about that much, and those from the blank were mostly more negative than the measured ones.", "threshold_shift_of_all_cells_V": {"mean": -1.185, "standard_error": 0.085, "cells": 127, "mean_from_the_stack_with_no_layer": -0.909}, "r2SCAN": {"vacuum_step_hafnia_less_silica_eV": -2.176, "slab_gap_eV": 3.127, "highest_filled_state_shares": {"Si": 0.04, "O": 0.94, "Hf": 0.0, "Sr": 0.02}, "lowest_empty_state_shares": {"Si": 0.0, "O": 0.39, "Hf": 0.61, "Sr": 0.0}, "threshold_shift_V": 0.324, "largest_force_left_eV_per_angstrom": 0.1, "dopants": {"Sr": {"effective_coordination_number": 5.45, "oxygen_bond_angstrom": 2.542, "share_of_its_oxygens_on_Si": 0.78, "share_of_its_oxygens_on_Hf": 0.33}}, "Si_O_Si_bridges": 39, "oxygens_on_one_Si": 18, "O_O_bonds": 0}, "structure_from_the_learned_potentials": {"cell_angstrom": [10.5, 10.5, 29.0], "elements": "Si Si Si O O O O O Si O O O O O O O O O Si O Si O O O Si O O O O O Si O Si O O Si Si O Si Si Si O O O Si O O O Si O O Si O Si Si O O O O O O O O Si O O O Si Si O Si Si Hf O O Hf Hf O Hf O O O O O O Hf O Hf O Hf Hf O O Hf Hf O O O O Hf O O Hf O O O O Hf Hf Hf O Hf O O O O O Hf O O O O O Hf O Hf Hf O Hf O O O Hf O Hf O O O O O Hf O O O O O Sr Sr Sr O Sr O Sr O Sr O O Sr Sr O", "tags": "1010001100100101101101001010101101011000111101100110110100011001010110001221222122211212222212121222111211211122111121211121212211112222212111211111111111111111", "positions_angstrom": [[5.082, 7.888, 11.465], [5.356, 6.507, 5.888], [5.504, 1.62, 9.266], [4.18, 5.397, 5.727], [1.628, 4.806, 5.656], [1.114, 8.47, 7.822], [4.402, 2.218, 10.357], [2.893, 2.694, 12.425], [8.049, 5.33, 6.1], [6.78, 2.412, 8.553], [8.785, 0.768, 14.119], [6.089, 2.103, 6.036], [2.906, 4.525, 7.951], [1.7, 0.025, 15.225], [0.042, 10.028, 6.024], [7.47, 3.455, 11.406], [5.918, 6.803, 12.307], [6.75, 5.894, 5.295], [3.239, 5.529, 9.239], [5.377, 9.386, 12.116], [1.043, 8.726, 6.23], [5.429, 8.025, 9.861], [2.514, 9.02, 5.671], [9.442, 9.755, 8.356], [0.34, 2.056, 9.435], [4.476, 9.098, 7.574], [3.445, 7.746, 11.705], [7.927, 3.803, 6.608], [6.287, 2.141, 16.111], [8.487, 1.21, 6.805], [8.847, 3.963, 10.788], [2.439, 0.436, 11.341], [0.017, 8.71, 8.98], [9.742, 4.424, 12.066], [3.513, 2.834, 6.014], [0.907, 10.36, 11.248], [9.089, 10.033, 13.174], [0.571, 7.324, 5.57], [4.574, 1.642, 6.388], [4.758, 7.742, 8.408], [5.086, 3.246, 15.957], [10.461, 0.935, 10.54], [6.217, 0.488, 10.189], [6.006, 1.266, 12.852], [0.358, 5.767, 6.009], [9.659, 3.105, 9.63], [0.824, 9.041, 10.33], [5.62, 6.753, 7.471], [9.351, 6.058, 8.534], [2.096, 5.724, 10.46], [8.684, 5.303, 9.812], [4.083, 9.208, 5.994], [4.583, 5.109, 9.932], [2.406, 6.47, 11.921], [9.804, 0.37, 7.228], [9.676, 7.41, 9.38], [4.896, 7.964, 5.269], [0.142, 5.61, 7.629], [4.504, 1.344, 7.992], [7.977, 10.016, 11.94], [1.82, 2.568, 9.872], [0.369, 1.413, 7.932], [4.37, 0.25, 5.57], [2.893, 2.026, 10.969], [9.456, 5.36, 5.273], [0.99, 6.898, 12.613], [3.315, 7.041, 8.575], [0.8, 0.24, 16.522], [6.418, 0.128, 11.791], [8.207, 6.273, 7.42], [3.06, 4.377, 6.328], [7.349, 2.369, 7.017], [6.55, 7.425, 17.997], [9.971, 5.215, 23.675], [6.474, 8.022, 23.73], [8.405, 10.424, 19.624], [1.224, 9.173, 23.299], [9.973, 10.465, 23.676], [8.222, 3.923, 23.304], [6.439, 3.703, 19.765], [1.223, 7.703, 21.909], [1.221, 5.179, 21.717], [2.972, 5.216, 23.67], [9.883, 4.028, 15.378], [10.16, 1.386, 16.482], [2.973, 1.34, 22.2], [0.199, 10.038, 12.657], [8.225, 9.172, 23.304], [6.47, 2.773, 23.731], [6.472, 1.336, 22.206], [1.222, 3.923, 23.298], [8.22, 2.452, 21.917], [8.041, 3.637, 17.82], [2.974, 6.59, 22.2], [8.227, 4.898, 19.52], [4.731, 10.429, 21.718], [8.035, 8.789, 18.49], [2.974, 8.026, 23.726], [4.728, 5.18, 21.719], [4.723, 3.923, 23.301], [4.677, 1.18, 18.166], [3.069, 6.321, 20.002], [1.203, 10.499, 19.655], [8.223, 7.702, 21.914], [0.091, 9.292, 17.005], [8.391, 6.311, 18.029], [8.222, 5.176, 21.72], [3.201, 7.555, 18.105], [9.908, 7.653, 18.496], [3.043, 2.504, 17.926], [4.725, 7.704, 21.912], [9.97, 1.337, 22.203], [5.101, 8.723, 18.654], [1.422, 3.746, 17.63], [10.182, 9.137, 19.784], [6.506, 6.298, 19.996], [8.222, 10.427, 21.721], [6.545, 2.26, 18.241], [6.472, 5.213, 23.678], [9.999, 1.146, 20.056], [4.787, 6.237, 17.945], [1.209, 6.656, 18.156], [1.221, 10.429, 21.716], [9.95, 3.258, 17.11], [9.976, 8.025, 23.727], [4.526, 10.352, 19.615], [4.726, 9.173, 23.301], [1.22, 2.452, 21.909], [1.31, 5.021, 19.457], [5.467, 4.293, 14.817], [6.467, 0.81, 20.037], [9.958, 6.398, 20.094], [6.474, 6.587, 22.204], [4.723, 2.454, 21.911], [9.972, 6.588, 22.202], [6.473, 10.463, 23.679], [2.974, 10.466, 23.669], [10.056, 4.013, 19.293], [2.971, 2.776, 23.724], [1.718, 0.842, 17.798], [4.805, 4.986, 19.567], [2.905, 1.147, 20.094], [9.973, 2.775, 23.728], [6.521, 7.893, 16.154], [7.996, 0.93, 17.993], [3.047, 7.738, 16.195], [5.166, 4.262, 11.957], [7.979, 9.958, 16.015], [1.053, 8.228, 14.695], [4.907, 3.694, 17.596], [9.092, 6.925, 11.943], [3.083, 3.813, 19.518], [4.885, 6.694, 14.711], [3.131, 5.534, 13.04], [7.806, 2.899, 13.893], [2.695, 9.174, 19.274], [9.075, 8.616, 13.965], [3.706, 0.857, 13.909], [1.115, 4.133, 13.536], [3.588, 2.544, 15.855]]}, "structure_after_r2SCAN": {"cell_angstrom": [10.5, 10.5, 29.0], "elements": "Si Si Si O O O O O Si O O O O O O O O O Si O Si O O O Si O O O O O Si O Si O O Si Si O Si Si Si O O O Si O O O Si O O Si O Si Si O O O O O O O O Si O O O Si Si O Si Si Hf O O Hf Hf O Hf O O O O O O Hf O Hf O Hf Hf O O Hf Hf O O O O Hf O O Hf O O O O Hf Hf Hf O Hf O O O O O Hf O O O O O Hf O Hf Hf O Hf O O O Hf O Hf O O O O O Hf O O O O O Sr Sr Sr O Sr O Sr O Sr O O Sr Sr O", "tags": "1010001100100101101101001010101101011000111101100110110100011001010110001221222122211212222212121222111211211122111121211121212211112222212111211111111111111111", "positions_angstrom": [[5.213, 7.841, 11.396], [5.356, 6.507, 5.888], [5.565, 1.551, 9.224], [4.18, 5.397, 5.727], [1.628, 4.806, 5.656], [1.114, 8.47, 7.822], [4.531, 2.184, 10.336], [3.0, 2.636, 12.323], [8.049, 5.33, 6.1], [6.78, 2.412, 8.553], [8.973, 0.733, 13.849], [6.089, 2.103, 6.036], [2.906, 4.525, 7.951], [2.117, -0.163, 14.851], [0.042, 10.028, 6.024], [7.524, 3.342, 11.254], [6.094, 6.741, 12.168], [6.75, 5.894, 5.295], [3.307, 5.513, 9.195], [5.558, 9.318, 12.073], [1.043, 8.726, 6.23], [5.5, 8.036, 9.808], [2.514, 9.02, 5.671], [9.442, 9.755, 8.356], [0.433, 2.073, 9.404], [4.476, 9.098, 7.574], [3.578, 7.704, 11.663], [7.927, 3.803, 6.608], [6.695, 2.019, 15.783], [8.487, 1.21, 6.805], [8.889, 3.93, 10.713], [2.61, 0.39, 11.171], [0.017, 8.71, 8.98], [9.729, 4.367, 12.035], [3.513, 2.834, 6.014], [1.071, 10.347, 11.159], [9.297, 9.958, 12.98], [0.571, 7.324, 5.57], [4.574, 1.642, 6.388], [4.758, 7.742, 8.408], [5.467, 3.093, 15.621], [10.606, 0.976, 10.553], [6.302, 0.377, 10.073], [6.283, 1.165, 12.717], [0.358, 5.767, 6.009], [9.771, 3.133, 9.584], [0.902, 9.033, 10.27], [5.62, 6.753, 7.471], [9.351, 6.058, 8.534], [2.199, 5.626, 10.434], [8.695, 5.292, 9.8], [4.083, 9.208, 5.994], [4.682, 5.142, 9.852], [2.547, 6.411, 11.846], [9.804, 0.37, 7.228], [9.683, 7.407, 9.388], [4.896, 7.964, 5.269], [0.142, 5.61, 7.629], [4.504, 1.344, 7.992], [8.18, 9.874, 11.735], [1.938, 2.562, 9.776], [0.369, 1.413, 7.932], [4.37, 0.25, 5.57], [3.003, 1.999, 10.864], [9.456, 5.36, 5.273], [1.098, 6.778, 12.484], [3.315, 7.041, 8.575], [1.231, 0.119, 16.131], [6.628, 0.022, 11.651], [8.207, 6.273, 7.42], [3.06, 4.377, 6.328], [7.349, 2.369, 7.017], [6.988, 7.313, 17.549], [10.432, 5.094, 23.215], [6.936, 7.901, 23.271], [8.868, 10.321, 19.176], [1.686, 9.052, 22.84], [10.434, 10.344, 23.216], [8.683, 3.802, 22.844], [6.86, 3.602, 19.401], [1.684, 7.582, 21.449], [1.682, 5.058, 21.257], [3.433, 5.095, 23.211], [10.2, 3.956, 15.173], [10.613, 1.257, 16.021], [3.434, 1.219, 21.741], [0.419, 9.985, 12.573], [8.686, 9.051, 22.844], [6.931, 2.652, 23.272], [6.933, 1.215, 21.746], [1.684, 3.802, 22.839], [8.682, 2.331, 21.458], [8.418, 3.584, 17.441], [3.435, 6.468, 21.741], [8.655, 4.824, 19.082], [5.192, 10.308, 21.258], [8.452, 8.725, 18.019], [3.435, 7.905, 23.266], [5.189, 5.059, 21.259], [5.184, 3.802, 22.842], [5.131, 1.05, 17.751], [3.514, 6.211, 19.558], [1.632, 10.335, 19.204], [8.685, 7.581, 21.455], [0.574, 9.195, 16.727], [8.832, 6.238, 17.576], [8.683, 5.055, 21.261], [3.644, 7.452, 17.721], [10.337, 7.562, 18.052], [3.454, 2.36, 17.6], [5.187, 7.583, 21.453], [10.432, 1.216, 21.744], [5.546, 8.603, 18.232], [1.826, 3.587, 17.276], [10.594, 8.999, 19.401], [6.944, 6.201, 19.544], [8.683, 10.306, 21.262], [6.976, 2.171, 17.896], [6.933, 5.092, 23.218], [10.474, 1.033, 19.598], [5.222, 6.125, 17.479], [1.638, 6.542, 17.724], [1.682, 10.308, 21.257], [10.33, 3.06, 16.813], [10.437, 7.904, 23.267], [4.966, 10.224, 19.176], [5.188, 9.052, 22.842], [1.682, 2.331, 21.45], [1.729, 4.902, 19.009], [5.826, 4.155, 14.495], [6.924, 0.691, 19.591], [10.395, 6.284, 19.643], [6.935, 6.466, 21.745], [5.185, 2.333, 21.452], [10.433, 6.467, 21.743], [6.934, 10.342, 23.22], [3.435, 10.345, 23.21], [10.465, 3.889, 18.91], [3.432, 2.654, 23.265], [2.158, 0.718, 17.387], [5.236, 4.873, 19.115], [3.337, 1.043, 19.626], [10.434, 2.654, 23.269], [6.851, 7.817, 15.737], [8.524, 0.943, 17.606], [3.422, 7.698, 15.846], [5.292, 4.19, 11.825], [8.06, 9.99, 15.661], [1.346, 8.09, 14.455], [5.322, 3.578, 17.246], [9.118, 6.863, 11.916], [3.514, 3.717, 19.141], [5.137, 6.542, 14.494], [3.294, 5.494, 12.962], [8.087, 2.889, 13.656], [3.16, 9.057, 18.893], [9.258, 8.57, 13.813], [4.0, 0.7, 13.599], [1.267, 4.092, 13.307], [3.991, 2.378, 15.544]]}, "run_times": ["melt and quench of 2 cells with the learned potential PET-MAD, 64 runs (160 atoms): 2,060 to 5,392 s each on 4 vCPUs (AMD EPYC, Intel Xeon).", "r²SCAN relaxation, 127 runs (160 atoms): 83 to 706 s each on 16 vCPUs (AMD EPYC, Intel Xeon).", "HSE06 single point, 4 runs (160 atoms): 406 to 810 s each on 16 vCPUs (AMD EPYC, Intel Xeon)."]}